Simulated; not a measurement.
{"subject": "A step of wet etching: the Si–As bond of SiH₂(OH)–AsH₂, attacked in water by NH₂O⁻, with 3 further water molecules", "context": "The cluster is a free molecule that stands for one site of arsenic-doped silicon, with no lattice to hold it. The etchant is met in alkalis with hydroxylamine. Clusters and etchants are crossed systematically, so this needn't be a workable etch, and one step's rate isn't a film's etch rate.", "cluster_smiles": "O[SiH2:1][AsH2:2]", "etchant_smiles": "[O-:3]N", "numbered_atoms": "1 is the centre, 2 leaves it, and 3 or an atom like it attacks. Protons on N, O, S and halogens are free to move, so the names are of the starting forms.", "total_charge": -1, "method": {"search": "A learned potential (OrbMol-v2), with a correction for the solvent that we fitted to DFT, searched at random for the complexes, intermediates and saddles, with protons passing directly or by way of the other molecules. It kept only paths on which the named etchant breaks the named bond, though a water may bind the centre too, and which leave the cluster's other bonds whole. So an attack by another of the molecules, on another bond or on a capping group may be faster. Most of that search ran on a quicker network that we taught to copy the potential, which then refined the lowest. All structures are closed shells, so no path by way of radicals, or of the solid's own electrons and holes, was searched.", "structures_and_vibrations": "B3LYP-D4 in PySCF, in a C-PCM continuum of water with SMD's radii (but at least 2 Å for metals), then converged the lowest candidates, followed each saddle downhill to both its ends by relaxations in short steps, and gave the vibrations, by differences of its forces. Its basis is def2-SVP on H to F, and def2-TZVP on heavier atoms without the main groups' f functions, with diffuse functions on N, chalcogens and halogens. Every structure, vibration and energy here is from DFT or beyond. ", "energies": "Final energies are single points by PySCF, in the def2-TZVPD basis with density fitting, in SMD's continuum of water at 25 °C, with SMD18's radii for Br and I and at least 2 Å for each metal. Elements past Kr have def2's scalar-relativistic core potentials, and there is no other relativity, no spin–orbit coupling and no counterpoise correction. The second continuum is C-PCM, with 1.2 times the van der Waals radii (1.32 Å for H, and at least 2.4 Å for metals) and no surface tensions. The values in a vacuum are on the same structures. There most ions with two or more negative charges don't bind their last electrons, which only the basis holds in. CCSD(T) is a composite estimate of its basis limit in a vacuum, with ωB97M-V's solvation energy added: Hartree–Fock in quadruple zeta, MP2's correlation extrapolated from triple and quadruple zeta (both by PySCF), and Psi4's DLPNO-CCSD(T) less its local MP2 in triple zeta, with its normal cut-offs, but for a tight one on pairs and looser ones on triples. The bases are jun-cc-pV(n+d)Z for H, B to F and Al to Cl, cc-pwCVnZ for the d block, and aug-cc-pwCVnZ less its highest diffuse shell for the heavier p block, with core potentials from Cu on. The d block's outer cores and the heavier p block's d shells are correlated, and other cores are frozen. On 14 small reactions of ours, the local approximation was 0.014 eV (0.6% of their mean size) from canonical CCSD(T) on average, and at most 0.04 eV (3%), and bound every complex a little too weakly.", "charges_and_bond_orders": "Charges, Wiberg's bond orders (both in intrinsic atomic orbitals) and frontier levels are ωB97M-V's in SMD. Atoms are numbered by their lines in that point's own structure, and angles are in degrees.", "free_energies": "A free energy adds to each method's energy the zero-point and thermal terms of a rigid rotor and harmonic oscillator, with Grimme's free-rotor entropy for soft modes, at 1 mol/L. Each state is the lowest arrangement that was found for it, with no symmetry number or entropy of conformers, so values are for one bond. Changes of conformer and of hydrogen bonds, the moves of protons away from an intermediate's centre or within the reactants' and products' complexes, and a metal's uptake of water are all taken to be fast.", "barriers_and_rates": "The barrier is the largest rise in free energy along the path, from the separate reactants, their complex, or any intermediate that is reached before that rise's top. B3LYP-D4, with estimated thermal terms, judges which minima off the path are so reached. But where such a minimum seemed deep enough to raise the barrier, and its way in lay within about 30 kJ/mol of that top, ωB97M-V at 25 °C settles it for all methods. Every method's barrier is along the path that is lowest by ωB97M-V, which needn't be its own lowest. Rates are Eyring's, with no tunnelling or recrossing. The continuum is that of pure water at 25 °C at every temperature, which is a rough stand-in for a hot or concentrated bath, and its own entropy is counted in the energy. Bringing molecules together costs a gas's entropy here, so a barrier from the separate reactants probably grows too fast with temperature, by roughly 15 kJ/mol in 100 K, and these rates give no reliable activation energy."}, "known_errors": "These calculations missed their check against measurements, in every method. On 31 measured rates of molecules in water, ωB97M-V's barriers are 13 kJ/mol (17%) off on average, which is over a hundredfold in rate. It orders 49 of 53 clearly different pairs of molecules' rates rightly, but its differences are about as far off as the measured ones are large. Against 19 etch rates of Si, Ge and their compounds, each taken as one site's barrier, it's 27 kJ/mol (30%) off, and orders only 16 of 21 clear pairs rightly, so it doesn't predict selectivities. Its 22 activation energies are 30 kJ/mol (51%) too low on average. No molecule tested an oxidation, fluoride's attack on Si, or any bond of Si or Ge but Si–O, and nothing tested HfO₂, ZrO₂, a low-k film or any III–V compound but AlN. In our own tests, three new searches in place of the one, with an earlier and less thorough way of following them up, moved 102 barriers by 4 kJ/mol (6%) on average, 13 of them by over 10, and by at most 26. Converging and vibrating the structures again in a triple-zeta basis on every atom moved 21 smaller cases' barriers by 1.2 kJ/mol (1.4%) on average, and by at most 4. The forces leave out the grid's response. Adding it, on a finer grid, moved 34 structures' free energies by 0.3 kJ/mol on average (0.4% of a typical barrier), and by at most 3.", "separate_reactants": {"about": "The zero of every level is the cluster alone at 1 mol/L, and the etchant together with its waters at 1 mol/L, each in the continuum. The etchant's waters are arranged as in a further search, for forms with fewer hydrogen bonds, whose softer vibrations lower the free energy. ", "cluster": {"centre": "Si2", "centre's_charge": 0.97, "centre's_neighbours": [{"atoms": "Si2–As3", "group": "AsH₂, which leaves", "length_ang": 2.373, "bond_order": 0.99, "charge": -0.09}, {"atoms": "Si2–O1", "group": "OH", "length_ang": 1.666, "bond_order": 0.74, "charge": -0.91, "hydrogen_bonds_accepted": 0, "angle_from_the_leaving_atom": 115}, {"atoms": "Si2–H5", "group": "H", "length_ang": 1.487, "bond_order": 0.89, "charge": -0.18, "angle_from_the_leaving_atom": 108}, {"atoms": "Si2–H6", "group": "H", "length_ang": 1.481, "bond_order": 0.92, "charge": -0.17, "angle_from_the_leaving_atom": 110}], "highest_filled_eV": -9.138, "lowest_empty_eV": 1.042}, "etchant_with_its_waters": {"molecules": "H₂NO⁻ + 3 H₂O", "highest_filled_eV": -8.154, "imaginary_modes_counted_as_real_per_cm": ["20i"]}}, "mechanism": "associative: the centre takes a new group, and the bond breaks afterwards", "lowest_path_found": [{"point": "the reactants' complex", "molecules": "AsSiH₄O⁻ + H₃NO + 3 H₂O", "free_energy_at_25_C_kJ_per_mol": {"ωB97M-V": -10.6, "PBE0-D3(BJ)": -13.9, "r²SCAN-D4": -15.6, "LC-ωPBE-D3(BJ)": -7.5, "CCSD(T)": -11.2, "ωB97M-V in C-PCM": -19.8}, "energy_without_thermal_terms_by_ωB97M-V_kJ_per_mol": -81.2, "centre": "Si2", "centre's_charge": 0.97, "centre's_neighbours": [{"atoms": "Si2–As3", "group": "AsH₂, which leaves", "length_ang": 2.395, "bond_order": 0.93, "charge": -0.15}, {"atoms": "Si2–O1", "group": "O", "length_ang": 1.61, "bond_order": 0.91, "charge": -1.03, "hydrogen_bonds_accepted": 3, "angle_from_the_leaving_atom": 116}, {"atoms": "Si2–H10", "group": "H", "length_ang": 1.497, "bond_order": 0.87, "charge": -0.21, "angle_from_the_leaving_atom": 105}, {"atoms": "Si2–H11", "group": "H", "length_ang": 1.497, "bond_order": 0.87, "charge": -0.21, "angle_from_the_leaving_atom": 104}], "imaginary_modes_counted_as_real_per_cm": ["8i"]}, {"point": "saddle 1", "what": "Between the two ends of its descents, Si2–O4 forms.", "unstable_mode_per_cm": "100i", "that_mode_mostly_changes": ["Si2–O4"], "free_energy_at_25_C_kJ_per_mol": {"ωB97M-V": 23.7, "PBE0-D3(BJ)": 22.6, "r²SCAN-D4": 18.5, "LC-ωPBE-D3(BJ)": 26.4, "CCSD(T)": 27.8, "ωB97M-V in C-PCM": 19.3}, "energy_without_thermal_terms_by_ωB97M-V_kJ_per_mol": -50.5, "centre": "Si2", "centre's_charge": 0.98, "centre's_neighbours": [{"atoms": "Si2–As3", "group": "AsH₂, which leaves", "length_ang": 2.383, "bond_order": 0.92, "charge": -0.14}, {"atoms": "Si2–O1", "group": "OH", "length_ang": 1.662, "bond_order": 0.77, "charge": -0.95, "hydrogen_bonds_accepted": 0, "angle_from_the_leaving_atom": 118}, {"atoms": "Si2–O4", "group": "O(N)", "length_ang": 2.429, "bond_order": 0.16, "charge": -0.64, "hydrogen_bonds_accepted": 2, "angle_from_the_leaving_atom": 78}, {"atoms": "Si2–H10", "group": "H", "length_ang": 1.509, "bond_order": 0.85, "charge": -0.23, "angle_from_the_leaving_atom": 101}, {"atoms": "Si2–H11", "group": "H", "length_ang": 1.486, "bond_order": 0.87, "charge": -0.21, "angle_from_the_leaving_atom": 115}]}, {"point": "intermediate 1", "what": "an adduct", "molecules": "AsSiH₇NO₂⁻ + 3 H₂O", "free_energy_at_25_C_kJ_per_mol": {"ωB97M-V": -4.2, "PBE0-D3(BJ)": -1.2, "r²SCAN-D4": -1.6, "LC-ωPBE-D3(BJ)": -1.1, "CCSD(T)": -3.1, "ωB97M-V in C-PCM": -3.6}, "energy_without_thermal_terms_by_ωB97M-V_kJ_per_mol": -77.3, "centre": "Si2", "centre's_charge": 1.0, "centre's_neighbours": [{"atoms": "Si2–As3", "group": "AsH₂, which leaves", "length_ang": 2.416, "bond_order": 0.88, "charge": -0.19}, {"atoms": "Si2–O1", "group": "OH", "length_ang": 1.771, "bond_order": 0.56, "charge": -0.97, "hydrogen_bonds_accepted": 0, "angle_from_the_leaving_atom": 94}, {"atoms": "Si2–O4", "group": "O(N)", "length_ang": 1.896, "bond_order": 0.44, "charge": -0.59, "hydrogen_bonds_accepted": 2, "angle_from_the_leaving_atom": 91}, {"atoms": "Si2–H10", "group": "H", "length_ang": 1.502, "bond_order": 0.85, "charge": -0.23, "angle_from_the_leaving_atom": 118}, {"atoms": "Si2–H11", "group": "H", "length_ang": 1.491, "bond_order": 0.86, "charge": -0.21, "angle_from_the_leaving_atom": 115}]}, {"point": "saddle 2", "what": "Between the two ends of its descents, Si2–As3 breaks.", "unstable_mode_per_cm": "73i", "that_mode_mostly_changes": ["Si2–As3"], "free_energy_at_25_C_kJ_per_mol": {"ωB97M-V": -6.7, "PBE0-D3(BJ)": 2.7, "r²SCAN-D4": 0.9, "LC-ωPBE-D3(BJ)": 5.7, "CCSD(T)": -4.1, "ωB97M-V in C-PCM": -19.6}, "energy_without_thermal_terms_by_ωB97M-V_kJ_per_mol": -76.1, "note": "By ωB97M-V, with the thermal terms, it lies under a neighbouring minimum, and so is no barrier from that side.", "centre": "Si2", "centre's_charge": 1.27, "centre's_neighbours": [{"atoms": "Si2–As3", "group": "AsH₂, which leaves", "length_ang": 3.12, "bond_order": 0.27, "charge": -0.62}, {"atoms": "Si2–O1", "group": "OH", "length_ang": 1.673, "bond_order": 0.7, "charge": -0.89, "hydrogen_bonds_accepted": 1, "angle_from_the_leaving_atom": 82}, {"atoms": "Si2–O4", "group": "O(N)", "length_ang": 1.704, "bond_order": 0.63, "charge": -0.67, "hydrogen_bonds_accepted": 0, "angle_from_the_leaving_atom": 175}, {"atoms": "Si2–H10", "group": "H", "length_ang": 1.473, "bond_order": 0.86, "charge": -0.21, "angle_from_the_leaving_atom": 79}, {"atoms": "Si2–H11", "group": "H", "length_ang": 1.474, "bond_order": 0.88, "charge": -0.19, "angle_from_the_leaving_atom": 77}]}, {"point": "intermediate 2", "what": "an intermediate with the bond broken and a new group on the centre", "molecules": "SiH₅NO₂ + AsH₂⁻ + 3 H₂O", "free_energy_at_25_C_kJ_per_mol": {"ωB97M-V": -23.7, "PBE0-D3(BJ)": -17.3, "r²SCAN-D4": -22.1, "LC-ωPBE-D3(BJ)": -11.8, "CCSD(T)": -21.3, "ωB97M-V in C-PCM": -40.6}, "energy_without_thermal_terms_by_ωB97M-V_kJ_per_mol": -91.6, "centre": "Si2", "centre's_charge": 1.37, "centre's_neighbours": [{"atoms": "Si2–As3", "group": "AsH₂, which leaves", "length_ang": 4.307, "bond_order": 0, "charge": -0.67}, {"atoms": "Si2–O1", "group": "OH", "length_ang": 1.638, "bond_order": 0.78, "charge": -0.91, "hydrogen_bonds_accepted": 1, "angle_from_the_leaving_atom": 42}, {"atoms": "Si2–O4", "group": "O(N)", "length_ang": 1.673, "bond_order": 0.7, "charge": -0.66, "hydrogen_bonds_accepted": 0, "angle_from_the_leaving_atom": 126}, {"atoms": "Si2–H10", "group": "H", "length_ang": 1.475, "bond_order": 0.89, "charge": -0.18, "angle_from_the_leaving_atom": 129}, {"atoms": "Si2–H11", "group": "H", "length_ang": 1.479, "bond_order": 0.88, "charge": -0.21, "angle_from_the_leaving_atom": 68}]}, {"point": "saddle 3", "what": "Between the two ends of its descents, H9 moves from O1 to As3.", "unstable_mode_per_cm": "1189i", "that_mode_mostly_changes": ["O1–H9", "As3–H9"], "free_energy_at_25_C_kJ_per_mol": {"ωB97M-V": -10.5, "PBE0-D3(BJ)": -9.4, "r²SCAN-D4": -19.8, "LC-ωPBE-D3(BJ)": -2.1, "CCSD(T)": -7.4, "ωB97M-V in C-PCM": -24.5}, "energy_without_thermal_terms_by_ωB97M-V_kJ_per_mol": -66.9, "centre": "Si2", "centre's_charge": 1.34, "centre's_neighbours": [{"atoms": "Si2–As3", "group": "AsH₂, which leaves", "length_ang": 4.079, "bond_order": 0, "charge": -0.42}, {"atoms": "Si2–O1", "group": "OH", "length_ang": 1.615, "bond_order": 0.87, "charge": -0.99, "hydrogen_bonds_accepted": 1, "angle_from_the_leaving_atom": 42}, {"atoms": "Si2–O4", "group": "O(N)", "length_ang": 1.685, "bond_order": 0.67, "charge": -0.66, "hydrogen_bonds_accepted": 0, "angle_from_the_leaving_atom": 123}, {"atoms": "Si2–H10", "group": "H", "length_ang": 1.486, "bond_order": 0.86, "charge": -0.23, "angle_from_the_leaving_atom": 69}, {"atoms": "Si2–H11", "group": "H", "length_ang": 1.482, "bond_order": 0.87, "charge": -0.2, "angle_from_the_leaving_atom": 135}], "other_changing_bonds": [{"atoms": "O1–H9", "length_ang": 1.248, "bond_order": 0.39}, {"atoms": "As3–H9", "length_ang": 1.818, "bond_order": 0.54}]}, {"point": "the products' complex", "molecules": "SiH₄NO₂⁻ + AsH₃ + 3 H₂O", "free_energy_at_25_C_kJ_per_mol": {"ωB97M-V": -69.1, "PBE0-D3(BJ)": -54.4, "r²SCAN-D4": -63.4, "LC-ωPBE-D3(BJ)": -59.1, "CCSD(T)": -66.4, "ωB97M-V in C-PCM": -65.7}, "energy_without_thermal_terms_by_ωB97M-V_kJ_per_mol": -128.9, "centre": "Si2", "centre's_charge": 1.33, "centre's_neighbours": [{"atoms": "Si2–As3", "group": "AsH₃, which leaves", "length_ang": 4.798, "bond_order": 0, "charge": 0.1}, {"atoms": "Si2–O1", "group": "O", "length_ang": 1.59, "bond_order": 0.99, "charge": -1.08, "hydrogen_bonds_accepted": 2}, {"atoms": "Si2–O4", "group": "O(N)", "length_ang": 1.697, "bond_order": 0.65, "charge": -0.67, "hydrogen_bonds_accepted": 0}, {"atoms": "Si2–H10", "group": "H", "length_ang": 1.49, "bond_order": 0.85, "charge": -0.23}, {"atoms": "Si2–H11", "group": "H", "length_ang": 1.492, "bond_order": 0.84, "charge": -0.24}]}], "barrier": {"at_25_C_kJ_per_mol": {"ωB97M-V": 34.3, "PBE0-D3(BJ)": 36.4, "r²SCAN-D4": 34.2, "LC-ωPBE-D3(BJ)": 34.0, "CCSD(T)": 39.0, "ωB97M-V in C-PCM": 39.1}, "range_over_the_methods_kJ_per_mol": 5.1, "that_range_as_percent_of_ωB97M-V's_barrier": 15, "by_ωB97M-V_it_runs": "from the reactants' complex to saddle 1", "its_parts_by_ωB97M-V_kJ_per_mol": {"energy_in_a_vacuum": 22.1, "the_continuum": 8.6, "zero_point_energy": -1.9, "thermal_enthalpy": -3.4, "minus_T_times_entropy": 8.9}, "the_same_rise_by_the_structures'_B3LYP-D4_kJ_per_mol": 46.8}, "rates": [{"celsius": 25, "barrier_by_ωB97M-V_kJ_per_mol": 34.3, "log10_of_the_rate_per_second_with_1_mol_per_L_of_etchant": {"ωB97M-V": 6.8, "PBE0-D3(BJ)": 6.4, "r²SCAN-D4": 6.8, "LC-ωPBE-D3(BJ)": 6.8, "CCSD(T)": 6.0, "ωB97M-V in C-PCM": 5.9}, "log10_of_the_dilute_rate_constant_from_the_separate_reactants_by_ωB97M-V_L_per_mol_s": 8.6}, {"celsius": 80, "barrier_by_ωB97M-V_kJ_per_mol": 35.5, "log10_of_the_rate_per_second_with_1_mol_per_L_of_etchant": {"ωB97M-V": 7.6, "PBE0-D3(BJ)": 7.3, "r²SCAN-D4": 7.6, "LC-ωPBE-D3(BJ)": 7.3, "CCSD(T)": 6.9, "ωB97M-V in C-PCM": 6.9}}], "net_reaction": {"about": "That bond's reaction with the neutral reagent, between separate molecules in the continuum with no explicit water, each at 1 mol/L but for water, which is pure. Against eight measured equilibria, ωB97M-V's net reactions are 28 kJ/mol (109%) too favourable for the four in which HF replaces a borate's OH, and 6 (47%) off on average for the rest.", "smiles": "NO + O[SiH2][AsH2] >> NO[SiH2]O + [AsH3]", "free_energy_at_25_C_kJ_per_mol": {"ωB97M-V": -71.4, "PBE0-D3(BJ)": -55.1, "r²SCAN-D4": -67.8, "LC-ωPBE-D3(BJ)": -61.8, "CCSD(T)": -69.3, "ωB97M-V in C-PCM": -73.0}, "energy_without_thermal_terms_by_ωB97M-V_kJ_per_mol": -67.0}, "other_saddles_or_held_points": {"about": "These are the structures' own B3LYP-D4 energies, with no thermal terms, above the reactants' complex. None is on the paths above.", "list": [{"between": ["the products' complex", "an intermediate with the bond broken and a new group on the centre"], "is_a_saddle": true, "energy_kJ_per_mol": 32.7, "changing_bonds_ang": ["As–H 1.87", "N–H 1.31"]}, {"between": ["the reactants' complex", "an adduct"], "is_a_saddle": true, "energy_kJ_per_mol": 56.8, "changing_bonds_ang": ["Si–O 2.30"]}, {"between": ["an intermediate with the bond broken and a new group on the centre", "an adduct"], "is_a_saddle": true, "energy_kJ_per_mol": 58.9, "changing_bonds_ang": ["Si–As 3.17"]}]}, "starts_in_the_search": 9386, "series": ["SiH₂(OH) bound to a dopant, in which what changes is the group that leaves", "SiH₂(OH)–AsH₂ with each etchant"], "structures_ang": {"the separate cluster": ["O -0.643 0.157 1.534", "Si -0.761 0.339 -0.118", "As 1.219 -0.132 -1.340", "H -0.331 -0.695 1.877", "H -1.839 -0.531 -0.658", "H -1.136 1.759 -0.305", "H 2.106 0.590 -0.330", "H 1.386 -1.488 -0.660"], "the reactants' complex": ["O -0.328 0.808 -0.018", "Si -0.259 2.408 0.145", "As 1.323 3.226 1.747", "O 0.892 -0.249 -2.072", "N 0.645 -1.655 -2.081", "O 0.204 -0.820 1.982", "O -0.637 -2.782 0.154", "O -2.569 -0.657 -0.286", "H -2.135 -1.523 -0.149", "H -1.565 3.001 0.573", "H 0.114 3.095 -1.131", "H 0.866 2.263 2.839", "H 2.435 2.294 1.270", "H 0.130 -1.849 -2.946", "H 1.562 -2.096 -2.204", "H 0.041 -0.148 1.251", "H 1.158 -0.789 2.144", "H -0.181 -2.398 -0.645", "H -0.314 -2.215 0.889", "H 0.416 0.116 -1.260", "H -1.800 -0.030 -0.201"], "saddle 1": ["O 1.922 -2.272 0.148", "Si 1.164 -1.412 1.352", "As -1.206 -1.584 1.536", "O 0.423 -0.180 -0.607", "N 1.224 -0.585 -1.717", "O 0.738 2.313 -0.007", "O -2.017 0.065 -1.482", "O -2.016 2.661 -0.405", "H 1.821 -1.807 -0.743", "H 1.607 -2.232 2.537", "H 1.731 -0.071 1.651", "H -1.216 -1.728 3.059", "H -1.454 -0.084 1.584", "H 1.807 0.212 -1.996", "H 0.596 -0.761 -2.510", "H 0.651 1.321 -0.230", "H 1.065 2.335 0.904", "H -1.076 -0.063 -1.119", "H -2.556 -0.554 -0.968", "H -1.055 2.656 -0.193", "H -2.153 1.768 -0.795"], "intermediate 1": ["O -0.474 3.237 1.560", "Si -0.241 1.677 0.755", "As 0.262 0.488 2.797", "O -0.200 0.066 -0.246", "N 1.059 -0.470 -0.624", "O 0.479 -2.365 -2.537", "O -1.592 -1.949 0.919", "O -1.666 -0.413 -2.494", "H 0.336 3.606 1.943", "H 0.901 2.140 -0.104", "H -1.676 1.673 0.352", "H 1.279 1.495 3.326", "H 1.343 -0.451 2.269", "H 1.622 0.316 -0.976", "H 1.532 -0.779 0.235", "H 1.123 -2.273 -3.254", "H 0.771 -1.702 -1.840", "H -1.091 -1.210 0.483", "H -1.449 -1.799 1.866", "H -1.220 -0.129 -1.656", "H -1.098 -1.157 -2.774"], "saddle 2": ["O -0.430 -0.363 -1.331", "Si -1.252 -1.078 -0.060", "As -3.268 1.237 -0.612", "O -0.264 -2.438 0.219", "N 1.031 -2.135 0.763", "O 2.301 0.285 -1.516", "O 1.861 0.473 1.297", "O 0.091 2.542 0.639", "H -0.904 0.445 -1.603", "H -1.210 -0.359 1.225", "H -2.490 -1.800 -0.400", "H -2.617 2.620 -0.474", "H -3.253 1.327 -2.144", "H 1.140 -2.773 1.557", "H 1.703 -2.453 0.057", "H 1.357 0.017 -1.530", "H 2.447 0.468 -0.568", "H 1.520 -0.462 1.198", "H 2.277 0.516 2.170", "H -0.705 2.152 0.236", "H 0.664 1.778 0.876"], "intermediate 2": ["O 0.313 1.776 0.036", "Si 1.314 1.555 1.314", "As -2.906 1.424 0.463", "O 2.425 0.339 1.020", "N 1.852 -0.969 0.838", "O 0.971 0.463 -2.406", "O -0.622 -1.853 -2.232", "O -0.908 -1.511 0.465", "H -0.678 1.564 0.159", "H 2.196 2.724 1.494", "H 0.518 1.227 2.517", "H -3.442 0.201 -0.290", "H -3.069 0.732 1.821", "H 2.230 -1.293 -0.058", "H 2.294 -1.550 1.557", "H 0.409 -0.343 -2.385", "H 0.749 0.934 -1.577", "H -1.487 -1.718 -2.648", "H -0.792 -1.775 -1.257", "H -1.397 -0.658 0.500", "H 0.033 -1.270 0.669"], "saddle 3": ["O -1.613 0.345 -0.003", "Si -1.401 0.886 1.504", "As -0.137 1.794 -2.266", "O -0.596 -0.211 2.499", "N 0.762 -0.489 2.113", "O 1.841 -1.773 -1.355", "O 2.263 0.674 0.027", "O -0.837 -2.164 -0.625", "H -1.033 0.949 -0.928", "H -0.623 2.152 1.495", "H -2.671 1.039 2.252", "H -0.565 0.842 -3.383", "H -1.223 2.816 -2.603", "H 1.297 -0.416 2.984", "H 0.770 -1.483 1.863", "H 0.898 -1.929 -1.124", "H 2.056 -0.924 -0.912", "H 1.674 0.372 0.768", "H 1.694 1.229 -0.536", "H -1.386 -2.457 -1.368", "H -1.171 -1.254 -0.402"], "the products' complex": ["O -1.316 1.090 0.130", "Si -1.001 0.930 1.680", "As 1.760 -0.435 -1.998", "O 0.577 0.434 2.056", "N 0.898 -0.913 1.665", "O -1.790 -0.858 -1.539", "O -0.129 2.906 -1.363", "O -0.974 -2.690 0.438", "H 2.083 0.566 -0.895", "H -1.023 2.216 2.434", "H -1.903 -0.055 2.344", "H 3.076 -0.189 -2.730", "H 2.320 -1.615 -1.211", "H 1.645 -0.818 0.968", "H 1.339 -1.326 2.492", "H -1.622 -0.098 -0.891", "H -1.002 -0.855 -2.105", "H -0.681 3.698 -1.309", "H -0.589 2.230 -0.776", "H -1.315 -2.136 -0.300", "H -0.354 -2.080 0.910"]}, "run_times": ["search by a learned potential (OrbMol-v2) plus a model of solvation, 2 runs (13 to 21 atoms): 217 to 1,057 s each on 16 vCPUs (AMD EPYC).", "convergence of saddles, with the descents to their ends, by B3LYP-D4 in C-PCM water, in PySCF, 7 runs (21 atoms): 642 to 1,667 s each on 8 vCPUs (AMD EPYC, Intel Xeon).", "relaxation of the lowest candidates by B3LYP-D4 in C-PCM water, in PySCF, 4 runs (21 atoms): 205 to 551 s each on 8 vCPUs (AMD EPYC, Intel Xeon).", "vibrations by B3LYP-D4 in C-PCM water, in PySCF, 7 runs (21 atoms): 292 to 533 s each on 16 vCPUs (AMD EPYC).", "def2-TZVPD single points in PySCF, in four functionals in SMD water, and in ωB97M-V also in C-PCM and a vacuum, 16 runs (4 to 21 atoms): 28 to 801 s each on 4 vCPUs (AMD EPYC, Intel Xeon).", "search by a learned potential (OrbMol-v2) plus a model of solvation, 4 runs (4 to 9 atoms): 15 to 237 s each on 4 vCPUs (AMD EPYC, Intel Xeon).", "relaxation of the lowest candidates by B3LYP-D4 in C-PCM water, in PySCF, 5 runs (4 to 13 atoms): 17 to 147 s each on 4 vCPUs (AMD EPYC, Intel Xeon).", "vibrations by B3LYP-D4 in C-PCM water, in PySCF, 5 runs (4 to 13 atoms): 12 to 181 s each on 4 vCPUs (AMD EPYC, Intel Xeon)."]}